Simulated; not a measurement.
{"material": "amorphous P₀.₈Be₀.₂O₂.₂ on InAlAs₂", "family": "amorphous insulators on silicon, germanium and other cubic channels", "design": {"channel": "InAlAs2", "host": "P", "guest": "Be", "share": 0.2, "nitrogen": 0}, "what": "one periodic stack of amorphous P₀.₈Be₀.₂O₂.₂ and InAlAs₂(001), with two interfaces", "formula": "Al24Be10In24As40O122P40", "method": "A stack is periodic, with two abrupt interfaces on InAlAs₂(001), and has no native oxide, interlayer, hydrogen or fixed charge. Both of the channel's faces end in Al and In. The insulator has just enough extra anions to take the electrons of the faces' cut bonds. The channel is an unstrained, ordered cell of eight atoms, and not a random alloy. The insulator was melted and quenched between the faces by the learned potential PET-MAD, with every mass set to 25 u, under restraints that keep the channel whole, its back bonds free of anions, the anions apart and the film unpolarised. Then r²SCAN relaxed it for up to about eight steps at one k-point, with the channel's inner planes held, and lined up the two sides by the potentials at their atoms. The insulator's edges are medians over 6 cells of the glass alone, which PET-MAD quenched and r²SCAN relaxed. They are from PBE0 with 1/ε∞ of exact exchange, in one snapshot of PET-MAD's zero-point and 300 K vibrations. The channel's edges are HSE06's at r²SCAN's lattice, with the valence edge raised as spin–orbit coupling raises r²SCAN's. The code is our DFT code, but for the channel's lattice and spin–orbit shift and the glass's ε∞, which are VASP's.", "check_against_measurements": {"summary": "This method failed its check, against internal photoemission from one group on 12 channels and photoemission from seven groups on silicon. Between channels, a change in the insulator's conduction edge over the channel's valence edge was 0.68 eV off (root mean square), where 0.5 was allowed and predicting no change gives 0.70. A change of insulator was 0.69 eV off for electrons, against 0.64, and 0.87 for holes, against 0.92. Without silica, both were about twice as far off as predicting no change. Against internal photoemission, the conduction edges of insulators other than silica lay 0.5 eV too low on silicon, on average, and 0.5 eV too high on germanium. Barriers for holes were 0.7 eV too high on average, and Al₂O₃'s and HfO₂'s on silicon 0.9 to 2.3 eV too high. Nine of the alloy channels weren't compared, SiGe among them. The channel's gap, which the barrier for electrons subtracts, is unchecked, as are the density, the permittivity and the bonds.", "properties": {}}, "caveats": ["The potential feels no long-range field, and it sets where the ions near the interface end up, and so the interface's dipole. Melting eight pairs again in r²SCAN moved their mean barriers by up to 0.7 eV, and the standard errors leave that out.", "A stack has a gap if r²SCAN gives it over 0.3 eV at its one k-point. The others are averaged in, and the mean is unsound if they are the majority.", "By our own rule, a cell is partly crystallised if its cations' strongest Bragg peak is over half a perfect crystal's. Glassy ones have 0.15 to 0.4 of it, and some lie between.", "The hybrid's gaps of these glasses can miss those of real films by about 2 eV either way. Silica's is 9.9 eV against a measured 8.9 (Afanas'ev and Stesmans, 2000)."], "this_stack": {"electron_barrier_ev": 2.883, "hole_barrier_ev": 5.236, "r2scan_gap_at_one_k_point_ev": 1.811}, "mean_of_all_stacks": {"electron_barrier_ev": 3.425, "hole_barrier_ev": 4.693, "percent_with_a_gap": 50.0}, "partly_crystallised": false, "strongest_bragg_peak_of_the_cations": 0.225, "mean_atom_of_the_channel_faces": {"bonds_to_insulator_anions": 2.438, "bonds_to_insulator_cations": 0.125, "bonds_along_the_face": 0.0, "share_with_under_four_bonds": 0.0}, "largest_force_left_ev_angstrom": 0.111, "quench_ps": 14.7, "structure_from_learned_potential": {"lattice_angstrom": [[11.771, 0.0, 0.0], [0.0, 11.771, 0.0], [0.0, 0.0, 35.813]], "sites_fractional": [["Al", 0.0245, 0.032, 0.4059], ["In", 0.2531, 0.2577, 0.399], ["Al", 0.0203, 0.4932, 0.4174], ["In", 0.229, 0.7305, 0.4104], ["Al", 0.5099, 0.0085, 0.4255], ["In", 0.7388, 0.2072, 0.4118], ["Al", 0.5346, 0.5654, 0.4239], ["In", 0.7808, 0.7713, 0.4053], ["As", 0.1134, 0.3865, 0.3635], ["As", 0.4033, 0.1227, 0.3714], ["As", 0.121, 0.8811, 0.3692], ["As", 0.3923, 0.6241, 0.3733], ["As", 0.6155, 0.3752, 0.3773], ["As", 0.8862, 0.1235, 0.365], ["As", 0.6138, 0.8797, 0.3716], ["As", 0.9015, 0.6237, 0.3683], ["Al", 0.0013, 0.2535, 0.3265], ["In", 0.2598, 0.0055, 0.3291], ["Al", 0.0034, 0.755, 0.3282], ["In", 0.2598, 0.5078, 0.3277], ["Al", 0.5081, 0.256, 0.3308], ["In", 0.7451, 0.9938, 0.3276], ["Al", 0.5041, 0.7523, 0.3304], ["In", 0.7504, 0.4987, 0.3318], ["As", 0.1142, 0.125, 0.2876], ["As", 0.3858, 0.375, 0.2876], ["As", 0.1142, 0.625, 0.2876], ["As", 0.3858, 0.875, 0.2876], ["As", 0.6142, 0.125, 0.2876], ["As", 0.8858, 0.375, 0.2876], ["As", 0.6142, 0.625, 0.2876], ["As", 0.8858, 0.875, 0.2876], ["Al", 0.0, 0.0, 0.2465], ["In", 0.25, 0.25, 0.2465], ["Al", 0.0, 0.5, 0.2465], ["In", 0.25, 0.75, 0.2465], ["Al", 0.5, 0.0, 0.2465], ["In", 0.75, 0.25, 0.2465], ["Al", 0.5, 0.5, 0.2465], ["In", 0.75, 0.75, 0.2465], ["As", 0.1142, 0.375, 0.2054], ["As", 0.3858, 0.125, 0.2054], ["As", 0.1142, 0.875, 0.2054], ["As", 0.3858, 0.625, 0.2054], ["As", 0.6142, 0.375, 0.2054], ["As", 0.8858, 0.125, 0.2054], ["As", 0.6142, 0.875, 0.2054], ["As", 0.8858, 0.625, 0.2054], ["Al", 0.0, 0.25, 0.1643], ["In", 0.25, 0.0, 0.1643], ["Al", 0.0, 0.75, 0.1643], ["In", 0.25, 0.5, 0.1643], ["Al", 0.5, 0.25, 0.1643], ["In", 0.75, 0.0, 0.1643], ["Al", 0.5, 0.75, 0.1643], ["In", 0.75, 0.5, 0.1643], ["As", 0.1142, 0.125, 0.1233], ["As", 0.3858, 0.375, 0.1233], ["As", 0.1142, 0.625, 0.1233], ["As", 0.3858, 0.875, 0.1233], ["As", 0.6142, 0.125, 0.1233], ["As", 0.8858, 0.375, 0.1233], ["As", 0.6142, 0.625, 0.1233], ["As", 0.8858, 0.875, 0.1233], ["Al", 0.99, 0.0085, 0.0856], ["In", 0.2634, 0.2412, 0.0811], ["Al", 0.0054, 0.4949, 0.0838], ["In", 0.2472, 0.7513, 0.0823], ["Al", 0.5032, 0.996, 0.081], ["In", 0.7411, 0.2566, 0.079], ["Al", 0.4949, 0.5005, 0.0811], ["In", 0.7561, 0.7403, 0.0828], ["As", 0.114, 0.3641, 0.0434], ["As", 0.4149, 0.135, 0.0375], ["As", 0.1084, 0.8938, 0.048], ["As", 0.355, 0.6043, 0.0421], ["As", 0.6095, 0.3855, 0.0388], ["As", 0.8768, 0.1129, 0.0401], ["As", 0.6063, 0.8467, 0.0408], ["As", 0.8967, 0.6172, 0.0431], ["Al", 0.9833, 0.2572, 0.0037], ["In", 0.2548, 0.0135, 0.0112], ["Al", 0.0, 0.7666, 0.0095], ["In", 0.2241, 0.4668, 0.9897], ["Al", 0.5523, 0.2606, 0.9769], ["In", 0.7573, 0.9609, 0.0028], ["Al", 0.4904, 0.7006, 0.0029], ["In", 0.7503, 0.5143, 0.9982], ["O", 0.8047, 0.1018, 0.7489], ["P", 0.5075, 0.5454, 0.8122], ["O", 0.3011, 0.8338, 0.912], ["O", 0.1064, 0.2219, 0.4891], ["O", 0.6824, 0.6934, 0.7299], ["O", 0.7076, 0.4098, 0.4727], ["O", 0.0845, 0.3019, 0.8059], ["O", 0.2259, 0.0097, 0.6255], ["P", 0.7083, 0.0384, 0.5471], ["O", 0.949, 0.9416, 0.7499], ["O", 0.5395, 0.3691, 0.6378], ["O", 0.599, 0.1493, 0.7664], ["O", 0.8873, 0.8243, 0.9812], ["P", 0.204, 0.3679, 0.8166], ["Be", 0.6914, 0.9796, 0.4667], ["O", 0.2418, 0.111, 0.5701], ["Be", 0.3647, 0.9902, 0.8308], ["O", 0.7414, 0.632, 0.5619], ["P", 0.4311, 0.2796, 0.6533], ["P", 0.3539, 0.0622, 0.4941], ["P", 0.2189, 0.1654, 0.8665], ["O", 0.8819, 0.8037, 0.5707], ["O", 0.5443, 0.5719, 0.9814], ["Be", 0.2684, 0.843, 0.4856], ["O", 0.793, 0.8853, 0.4567], ["P", 0.3529, 0.8473, 0.9499], ["P", 0.6797, 0.6256, 0.5228], ["P", 0.6436, 0.4003, 0.6619], ["O", 0.1123, 0.1245, 0.8412], ["P", 0.5514, 0.8809, 0.8693], ["P", 0.9447, 0.8322, 0.7763], ["O", 0.849, 0.243, 0.9259], ["O", 0.056, 0.1305, 0.6047], ["O", 0.8908, 0.4724, 0.6407], ["O", 0.3945, 0.7992, 0.491], ["O", 0.2312, 0.369, 0.521], ["O", 0.1671, 0.5051, 0.651], ["O", 0.255, 0.3065, 0.958], ["Be", 0.2411, 0.7305, 0.8864], ["O", 0.496, 0.4252, 0.8187], ["P", 0.2799, 0.2415, 0.7518], ["P", 0.0718, 0.6406, 0.9426], ["O", 0.7832, 0.5946, 0.4951], ["O", 0.6876, 0.5272, 0.6447], ["O", 0.8688, 0.8495, 0.809], ["O", 0.5077, 0.4784, 0.4635], ["O", 0.1349, 0.6816, 0.9089], ["P", 0.4724, 0.8147, 0.4577], ["O", 0.3219, 0.5939, 0.7331], ["O", 0.938, 0.6567, 0.9372], ["O", 0.6484, 0.7984, 0.7893], ["P", 0.5139, 0.0256, 0.5615], ["O", 0.6493, 0.0726, 0.4347], ["P", 0.4761, 0.5068, 0.9513], ["O", 0.094, 0.5169, 0.9522], ["O", 0.7635, 0.2258, 0.8055], ["O", 0.5254, 0.5593, 0.9129], ["O", 0.1631, 0.2025, 0.9032], ["P", 0.7183, 0.1274, 0.7862], ["P", 0.0286, 0.2419, 0.4526], ["O", 0.6012, 0.1272, 0.5584], ["O", 0.7129, 0.0121, 0.8037], ["O", 0.0614, 0.2168, 0.9645], ["O", 0.0373, 0.6122, 0.4993], ["O", 0.985, 0.115, 0.7875], ["O", 0.9978, 0.1237, 0.7157], ["O", 0.6121, 0.9352, 0.5572], ["O", 0.832, 0.6683, 0.6207], ["O", 0.8413, 0.6226, 0.6871], ["O", 0.884, 0.492, 0.4435], ["O", 0.478, 0.7359, 0.7522], ["O", 0.0918, 0.7521, 0.549], ["O", 0.6423, 0.4099, 0.7022], ["O", 0.8073, 0.3864, 0.5802], ["P", 0.0632, 0.2602, 0.6078], ["P", 0.9231, 0.8776, 0.4686], ["O", 0.7203, 0.0375, 0.5054], ["O", 0.4412, 0.7571, 0.9605], ["P", 0.4779, 0.087, 0.7682], ["O", 0.5107, 0.1492, 0.9437], ["O", 0.1967, 0.7539, 0.8428], ["O", 0.073, 0.33, 0.5734], ["O", 0.5357, 0.7676, 0.8952], ["O", 0.1891, 0.4815, 0.8304], ["O", 0.3562, 0.6477, 0.8807], ["O", 0.7357, 0.424, 0.9476], ["O", 0.4066, 0.8778, 0.426], ["O", 0.9558, 0.7626, 0.4516], ["O", 0.9064, 0.2119, 0.4568], ["P", 0.2318, 0.4124, 0.6346], ["Be", 0.1845, 0.4163, 0.5607], ["O", 0.5476, 0.9889, 0.8964], ["P", 0.1814, 0.2057, 0.9493], ["O", 0.4455, 0.8871, 0.8461], ["P", 0.8421, 0.3608, 0.618], ["O", 0.7455, 0.3214, 0.646], ["O", 0.0533, 0.3646, 0.4429], ["O", 0.4747, 0.2299, 0.6875], ["O", 0.2452, 0.9389, 0.8112], ["Be", 0.728, 0.885, 0.814], ["O", 0.6104, 0.5109, 0.5251], ["O", 0.1829, 0.7717, 0.4653], ["O", 0.6186, 0.7279, 0.5137], ["O", 0.2605, 0.9757, 0.4927], ["O", 0.4182, 0.0841, 0.4585], ["O", 0.2575, 0.2789, 0.8464], ["O", 0.1516, 0.2922, 0.6379], ["O", 0.8042, 0.0474, 0.5723], ["O", 0.3947, 0.6111, 0.801], ["P", 0.5374, 0.0244, 0.9388], ["P", 0.3618, 0.6689, 0.7619], ["O", 0.0748, 0.819, 0.7885], ["O", 0.4004, 0.1995, 0.757], ["O", 0.149, 0.5455, 0.5556], ["O", 0.3075, 0.1785, 0.508], ["O", 0.2011, 0.148, 0.7775], ["O", 0.271, 0.4107, 0.5945], ["O", 0.64, 0.9826, 0.9589], ["O", 0.7455, 0.6708, 0.9664], ["O", 0.6922, 0.5827, 0.4314], ["P", 0.0693, 0.6297, 0.5395], ["O", 0.224, 0.2628, 0.7169], ["P", 0.5802, 0.4181, 0.4925], ["O", 0.6672, 0.8721, 0.8541], ["O", 0.5455, 0.3104, 0.508], ["O", 0.4246, 0.9643, 0.9512], ["P", 0.1997, 0.8202, 0.8076], ["O", 0.8719, 0.3423, 0.9897], ["O", 0.351, 0.531, 0.9526], ["O", 0.2286, 0.0902, 0.958], ["O", 0.5191, 0.7022, 0.4437], ["O", 0.4429, 0.0252, 0.5245], ["O", 0.5469, 0.6181, 0.8481], ["O", 0.9484, 0.5984, 0.5644], ["O", 0.2759, 0.3489, 0.7807], ["P", 0.4806, 0.6499, 0.8847], ["P", 0.0935, 0.1702, 0.8006], ["P", 0.8113, 0.5732, 0.6502], ["O", 0.0981, 0.7115, 0.9779], ["P", 0.9316, 0.0748, 0.7454], ["O", 0.5016, 0.3811, 0.9522], ["O", 0.463, 0.9925, 0.7427], ["O", 0.3917, 0.2078, 0.6212], ["P", 0.2315, 0.2789, 0.4925], ["Be", 0.0093, 0.8618, 0.5491], ["O", 0.4402, 0.0127, 0.5943], ["O", 0.9476, 0.8903, 0.5094], ["P", 0.7898, 0.3068, 0.9551], ["O", 0.802, 0.8165, 0.9163], ["P", 0.1548, 0.0394, 0.5913], ["O", 0.2736, 0.7615, 0.7753], ["O", 0.5689, 0.9034, 0.4639], ["P", 0.8577, 0.6831, 0.5771], ["O", 0.2728, 0.8609, 0.9822], ["O", 0.9815, 0.9754, 0.4476], ["O", 0.9398, 0.2772, 0.6268], ["O", 0.2775, 0.3094, 0.4546], ["P", 0.6065, 0.7117, 0.7631], ["O", 0.3382, 0.3767, 0.6597], ["O", 0.0925, 0.161, 0.4233], ["O", 0.9106, 0.7369, 0.7501], ["O", 0.1058, 0.6059, 0.4288], ["Be", 0.3311, 0.0922, 0.6067], ["P", 0.7707, 0.5198, 0.4583], ["O", 0.0831, 0.9542, 0.5711], ["Be", 0.8138, 0.6861, 0.7241], ["O", 0.4439, 0.074, 0.809], ["P", 0.8347, 0.7441, 0.9474], ["Be", 0.0735, 0.6878, 0.4635], ["O", 0.6967, 0.2317, 0.9756], ["O", 0.5982, 0.588, 0.7828], ["O", 0.3065, 0.0766, 0.8675]]}, "structure_after_r2scan": {"lattice_angstrom": [[11.771, 0.0, 0.0], [0.0, 11.771, 0.0], [0.0, 0.0, 35.813]], "sites_fractional": [["Al", 0.0188, 0.034, 0.4062], ["In", 0.2462, 0.2629, 0.3997], ["Al", 0.0071, 0.5004, 0.4167], ["In", 0.2175, 0.7299, 0.41], ["Al", 0.5025, 0.0214, 0.4251], ["In", 0.7376, 0.2134, 0.4113], ["Al", 0.5244, 0.5795, 0.4235], ["In", 0.7721, 0.7734, 0.4044], ["As", 0.108, 0.3898, 0.3636], ["As", 0.398, 0.1297, 0.3719], ["As", 0.1156, 0.8836, 0.3692], ["As", 0.3857, 0.6291, 0.373], ["As", 0.6124, 0.3775, 0.3775], ["As", 0.8834, 0.1261, 0.3649], ["As", 0.6089, 0.8823, 0.3712], ["As", 0.8957, 0.6265, 0.3682], ["Al", 0.0011, 0.253, 0.3264], ["In", 0.2587, 0.0054, 0.3296], ["Al", 0.0024, 0.7551, 0.3278], ["In", 0.2581, 0.5061, 0.3276], ["Al", 0.5078, 0.2575, 0.3305], ["In", 0.7452, 0.9936, 0.3276], ["Al", 0.5026, 0.7526, 0.3298], ["In", 0.7478, 0.4969, 0.3315], ["As", 0.1142, 0.125, 0.2876], ["As", 0.3858, 0.375, 0.2876], ["As", 0.1142, 0.625, 0.2876], ["As", 0.3858, 0.875, 0.2876], ["As", 0.6142, 0.125, 0.2876], ["As", 0.8858, 0.375, 0.2876], ["As", 0.6142, 0.625, 0.2876], ["As", 0.8858, 0.875, 0.2876], ["Al", 0.0, 0.0, 0.2465], ["In", 0.25, 0.25, 0.2465], ["Al", 0.0, 0.5, 0.2465], ["In", 0.25, 0.75, 0.2465], ["Al", 0.5, 0.0, 0.2465], ["In", 0.75, 0.25, 0.2465], ["Al", 0.5, 0.5, 0.2465], ["In", 0.75, 0.75, 0.2465], ["As", 0.1142, 0.375, 0.2054], ["As", 0.3858, 0.125, 0.2054], ["As", 0.1142, 0.875, 0.2054], ["As", 0.3858, 0.625, 0.2054], ["As", 0.6142, 0.375, 0.2054], ["As", 0.8858, 0.125, 0.2054], ["As", 0.6142, 0.875, 0.2054], ["As", 0.8858, 0.625, 0.2054], ["Al", 0.0, 0.25, 0.1643], ["In", 0.25, 0.0, 0.1643], ["Al", 0.0, 0.75, 0.1643], ["In", 0.25, 0.5, 0.1643], ["Al", 0.5, 0.25, 0.1643], ["In", 0.75, 0.0, 0.1643], ["Al", 0.5, 0.75, 0.1643], ["In", 0.75, 0.5, 0.1643], ["As", 0.1142, 0.125, 0.1233], ["As", 0.3858, 0.375, 0.1233], ["As", 0.1142, 0.625, 0.1233], ["As", 0.3858, 0.875, 0.1233], ["As", 0.6142, 0.125, 0.1233], ["As", 0.8858, 0.375, 0.1233], ["As", 0.6142, 0.625, 0.1233], ["As", 0.8858, 0.875, 0.1233], ["Al", 0.9885, 0.0103, 0.0858], ["In", 0.2602, 0.2425, 0.0824], ["Al", 0.0044, 0.4973, 0.0832], ["In", 0.249, 0.7497, 0.0824], ["Al", 0.4978, 0.9992, 0.0816], ["In", 0.7403, 0.2569, 0.0795], ["Al", 0.4966, 0.4956, 0.0787], ["In", 0.7521, 0.7446, 0.0828], ["As", 0.1155, 0.3691, 0.0428], ["As", 0.414, 0.1423, 0.0403], ["As", 0.1099, 0.8959, 0.0487], ["As", 0.3579, 0.6045, 0.0398], ["As", 0.6199, 0.3822, 0.0321], ["As", 0.874, 0.1168, 0.04], ["As", 0.6022, 0.8505, 0.0394], ["As", 0.8982, 0.626, 0.0427], ["Al", 0.9829, 0.2597, 0.0048], ["In", 0.2547, 0.0219, 0.0143], ["Al", 0.0026, 0.7748, 0.0092], ["In", 0.2278, 0.4727, 0.9882], ["Al", 0.593, 0.286, 0.9664], ["In", 0.7596, 0.9604, 0.0033], ["Al", 0.4929, 0.7045, 0.001], ["In", 0.7618, 0.5278, 0.995], ["O", 0.7874, 0.1123, 0.7506], ["P", 0.5052, 0.5767, 0.8105], ["O", 0.3039, 0.8589, 0.9142], ["O", 0.0916, 0.2336, 0.4892], ["O", 0.6693, 0.7367, 0.7286], ["O", 0.6926, 0.423, 0.4732], ["O", 0.081, 0.3289, 0.8092], ["O", 0.2107, 0.0225, 0.6261], ["P", 0.6914, 0.0507, 0.5461], ["O", 0.9579, 0.98, 0.7497], ["O", 0.53, 0.3756, 0.6374], ["O", 0.5801, 0.1765, 0.7633], ["O", 0.8935, 0.836, 0.9796], ["P", 0.2019, 0.3859, 0.8233], ["Be", 0.6828, 0.988, 0.4657], ["O", 0.2233, 0.1181, 0.5696], ["Be", 0.356, 0.0166, 0.8294], ["O", 0.7258, 0.6441, 0.5621], ["P", 0.4235, 0.2819, 0.6508], ["P", 0.3411, 0.0735, 0.4924], ["P", 0.2029, 0.1744, 0.8688], ["O", 0.8672, 0.8126, 0.5725], ["O", 0.5495, 0.5788, 0.9781], ["Be", 0.2576, 0.8542, 0.4829], ["O", 0.7852, 0.8943, 0.4561], ["P", 0.3606, 0.861, 0.9518], ["P", 0.6649, 0.6396, 0.5226], ["P", 0.6293, 0.4075, 0.6639], ["O", 0.0991, 0.142, 0.8406], ["P", 0.5476, 0.9103, 0.869], ["P", 0.9367, 0.8698, 0.7752], ["O", 0.9032, 0.3041, 0.9135], ["O", 0.0398, 0.1417, 0.6058], ["O", 0.8775, 0.4848, 0.6471], ["O", 0.3831, 0.8114, 0.4891], ["O", 0.2155, 0.3763, 0.5231], ["O", 0.1615, 0.5088, 0.655], ["O", 0.2391, 0.3122, 0.955], ["Be", 0.2397, 0.7583, 0.8882], ["O", 0.5048, 0.456, 0.817], ["P", 0.2639, 0.2718, 0.7546], ["P", 0.0779, 0.6539, 0.9424], ["O", 0.7687, 0.6076, 0.4952], ["O", 0.6732, 0.536, 0.6482], ["O", 0.8571, 0.8976, 0.8061], ["O", 0.4943, 0.4928, 0.4628], ["O", 0.1356, 0.7051, 0.9091], ["P", 0.4637, 0.8283, 0.4566], ["O", 0.3224, 0.63, 0.7285], ["O", 0.9434, 0.6644, 0.9382], ["O", 0.6408, 0.8369, 0.789], ["P", 0.4968, 0.0344, 0.5603], ["O", 0.6435, 0.0801, 0.4334], ["P", 0.4848, 0.5178, 0.9467], ["O", 0.1058, 0.5301, 0.9491], ["O", 0.7438, 0.2639, 0.7996], ["O", 0.5266, 0.5859, 0.9093], ["O", 0.1439, 0.1878, 0.906], ["P", 0.6972, 0.1588, 0.7852], ["P", 0.0158, 0.2467, 0.4519], ["O", 0.5809, 0.1378, 0.556], ["O", 0.6859, 0.052, 0.8075], ["O", 0.0639, 0.1924, 0.9701], ["O", 0.0295, 0.6187, 0.5009], ["O", 0.9658, 0.1565, 0.7879], ["O", 0.9715, 0.1676, 0.7157], ["O", 0.5964, 0.9462, 0.5563], ["O", 0.8152, 0.6736, 0.6214], ["O", 0.8226, 0.6449, 0.689], ["O", 0.8719, 0.5018, 0.4448], ["O", 0.4663, 0.7737, 0.7543], ["O", 0.0771, 0.761, 0.5508], ["O", 0.6191, 0.4131, 0.704], ["O", 0.8011, 0.4027, 0.5851], ["P", 0.0511, 0.2707, 0.6104], ["P", 0.9136, 0.8824, 0.4691], ["O", 0.7075, 0.0477, 0.5048], ["O", 0.4415, 0.7605, 0.9583], ["P", 0.4604, 0.1114, 0.7657], ["O", 0.523, 0.1616, 0.9482], ["O", 0.1911, 0.7873, 0.8441], ["O", 0.0592, 0.3424, 0.5765], ["O", 0.5301, 0.7964, 0.894], ["O", 0.1934, 0.5029, 0.8341], ["O", 0.3517, 0.6754, 0.8799], ["O", 0.7711, 0.4602, 0.9412], ["O", 0.4005, 0.8934, 0.4249], ["O", 0.9449, 0.7656, 0.4532], ["O", 0.8946, 0.2124, 0.4561], ["P", 0.2233, 0.4172, 0.6371], ["Be", 0.1717, 0.4266, 0.5627], ["O", 0.5408, 0.0141, 0.8971], ["P", 0.1792, 0.2009, 0.9514], ["O", 0.4458, 0.92, 0.844], ["P", 0.8332, 0.3744, 0.6229], ["O", 0.7347, 0.3309, 0.6494], ["O", 0.0346, 0.3686, 0.4407], ["O", 0.47, 0.2212, 0.6826], ["O", 0.241, 0.9628, 0.8074], ["Be", 0.7173, 0.9234, 0.8146], ["O", 0.5942, 0.5262, 0.5248], ["O", 0.1722, 0.7785, 0.4648], ["O", 0.6066, 0.7434, 0.5135], ["O", 0.2474, 0.9881, 0.4878], ["O", 0.4134, 0.0994, 0.459], ["O", 0.238, 0.2977, 0.8553], ["O", 0.1439, 0.2967, 0.6396], ["O", 0.7844, 0.0637, 0.5723], ["O", 0.3873, 0.6293, 0.7975], ["P", 0.5482, 0.038, 0.9408], ["P", 0.3538, 0.6973, 0.7604], ["O", 0.0623, 0.8449, 0.79], ["O", 0.377, 0.2137, 0.7487], ["O", 0.1353, 0.5556, 0.5587], ["O", 0.2928, 0.1875, 0.5074], ["O", 0.1815, 0.1725, 0.7761], ["O", 0.2594, 0.4201, 0.5967], ["O", 0.6584, 0.9945, 0.9551], ["O", 0.7474, 0.6898, 0.9642], ["O", 0.6825, 0.5935, 0.4308], ["P", 0.0567, 0.6385, 0.5412], ["O", 0.2016, 0.3241, 0.7247], ["P", 0.5647, 0.4325, 0.4923], ["O", 0.6648, 0.8993, 0.8548], ["O", 0.528, 0.3254, 0.5077], ["O", 0.4431, 0.9707, 0.9555], ["P", 0.1909, 0.8459, 0.8076], ["O", 0.8907, 0.3538, 0.9837], ["O", 0.3586, 0.5262, 0.9487], ["O", 0.2461, 0.095, 0.9586], ["O", 0.5104, 0.7163, 0.4425], ["O", 0.4205, 0.0295, 0.5248], ["O", 0.5374, 0.6551, 0.8452], ["O", 0.9325, 0.6075, 0.5649], ["O", 0.2841, 0.3539, 0.7904], ["P", 0.4761, 0.6786, 0.8837], ["P", 0.0796, 0.1982, 0.8017], ["P", 0.7955, 0.5866, 0.6533], ["O", 0.1042, 0.7208, 0.9785], ["P", 0.9167, 0.1084, 0.746], ["O", 0.5278, 0.398, 0.9416], ["O", 0.4541, 0.01, 0.7427], ["O", 0.3799, 0.2186, 0.6174], ["P", 0.2162, 0.2898, 0.4933], ["Be", 0.9937, 0.8696, 0.55], ["O", 0.4251, 0.0211, 0.5938], ["O", 0.9344, 0.8965, 0.5102], ["P", 0.8283, 0.3422, 0.9437], ["O", 0.8188, 0.8262, 0.9129], ["P", 0.1377, 0.0491, 0.5922], ["O", 0.256, 0.7762, 0.7756], ["O", 0.5601, 0.9157, 0.4639], ["P", 0.842, 0.6917, 0.5778], ["O", 0.2866, 0.8705, 0.9855], ["O", 0.9776, 0.9765, 0.448], ["O", 0.9314, 0.291, 0.6315], ["O", 0.2613, 0.3239, 0.4557], ["P", 0.5968, 0.7512, 0.7629], ["O", 0.3309, 0.376, 0.6609], ["O", 0.0837, 0.1654, 0.4239], ["O", 0.8972, 0.778, 0.7484], ["O", 0.0961, 0.6086, 0.4301], ["Be", 0.3167, 0.1006, 0.6052], ["P", 0.7584, 0.531, 0.4587], ["O", 0.0641, 0.9634, 0.5733], ["Be", 0.8003, 0.7229, 0.7235], ["O", 0.4218, 0.1091, 0.8061], ["P", 0.8419, 0.7566, 0.9456], ["Be", 0.0641, 0.6933, 0.4643], ["O", 0.73, 0.255, 0.9529], ["O", 0.593, 0.6258, 0.781], ["O", 0.2949, 0.0911, 0.8652]]}, "definitions": "The barrier for holes is the channel's valence edge less the insulator's, and that for electrons is the insulator's conduction edge less the channel's. By our own rule, the glass's valence edge passes over one filled level for every 20 anions, which in oxides usually puts it 0.2 to 0.7 eV under the highest, and with nitrogen can put it further. Its conduction edge passes over up to as many empty levels that are spread over fewer than ten atoms.", "run_times": ["r²SCAN and HSE06 on the channel's crystal in our DFT code (8 atoms): 322 s on 16 vCPUs (Intel Xeon).", "melt, quench and vibrations of the glass with PET-MAD, 6 runs (112 atoms): 1,100 to 1,653 s each on 4 vCPUs (Intel Xeon).", "r²SCAN relaxation of the glass in our DFT code, 6 runs (112 atoms): 494 to 1,144 s each on 16 vCPUs (AMD EPYC, Intel Xeon).", "levels of the glass in our DFT code, once with HSE06 and twice with dielectric-dependent PBE0, 6 runs (112 atoms): 180 to 362 s each on 16 vCPUs (AMD EPYC, Intel Xeon).", "melt and quench of the insulator on the channel with PET-MAD, 10 runs (260 atoms): 673 to 1,582 s each on 16 vCPUs (AMD EPYC, Intel Xeon).", "r²SCAN relaxation of the stack in our DFT code, 10 runs (260 atoms): 353 to 627 s each on 16 vCPUs (AMD EPYC, Intel Xeon)."]}